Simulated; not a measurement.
{"formula": "LiBiZnO4", "space_group": "Imma", "property": "relaxed structure and formation energy", "method": {"name": "r²SCAN", "program": "dft", "known_error": "On oxides and halides in our tests, it missed measured formation enthalpies by 0.07 eV per atom and volumes by 1% on average. Its competing phases and elements may have used any of our builds. Put on one zero, their energies agreed within 0.13 meV per atom in nine of ten, but about one magnetic run in fifty ended in another state."}, "notes": ["A learned potential took the relaxation's first steps, and DFT finished it. No distortion of lower symmetry was looked for, except any that an order of spins or orbitals brings, so the crystal may be unstable against one.", "The values with spin–orbit coupling rest on a further run, with no atom moved. All the others leave it out. In our tests on four compounds of Pb, formation energies lay 0.12 eV per atom below measured enthalpies on average without the coupling, and 0.03 below with it.", "The hull is built from a list of measured and predicted phases of these elements, in the same method. Most of those were relaxed by a learned potential and then loosely by DFT, which in a few left the potential's cell as it was.", "Without spin–orbit coupling, which lowers free atoms of Tl, Pb, Bi and Po, the cohesive energy is too high.", "A label such as O1 counts that element's sites, in the structure's order.", "The formation energy is relative to bcc Li, rhombohedral Bi, hcp Zn and O₂ molecules.", "Our list of phases has no other structure of this formula, so none was compared.", "The gap of an oxide of Zn, Cd, In or tetravalent Sn in r²SCAN is often half the real one."], "structure": {"cell": {"a": 6.084, "b": 6.474, "c": 8.74}, "sites": [["Li", "4e", 0, 0.25, 0.6401], ["Bi", "4a", 0, 0, 0], ["Zn", "4c", 0.25, 0.25, 0.25], ["O", "8h", 0, 0.0244, 0.2339], ["O", "8i", 0.2354, 0.25, 0.0023]], "relaxed_in": "r²SCAN", "before_relaxation": {"source": "a calculated one from the Alexandria database", "space_group": "Imma", "cell": {"a": 6.193, "b": 6.553, "c": 8.917}, "sites": [["Li", "4e", 0, 0.25, 0.6417], ["Bi", "4a", 0, 0, 0], ["Zn", "4c", 0.25, 0.25, 0.25], ["O", "8h", 0, 0.0244, 0.2343], ["O", "8i", 0.2364, 0.25, 0.0021]]}}, "values": {"formation_energy_eV_per_atom": -1.393, "energy_above_hull_meV_per_atom": 33, "cohesive_energy_eV_per_atom": 3.78, "band_gap_eV": 0.81, "gap_is_direct": true, "least_direct_gap_eV": 0.81, "density_g_per_cm3": 6.66, "volume_Å3_per_atom": 12.29, "magnetic_order": "none", "formation_energy_with_spin_orbit_eV_per_atom": -1.329, "band_gap_with_spin_orbit_eV": 0.84, "least_direct_gap_with_spin_orbit_eV": 0.84, "dimensions_of_bonding": 3, "is_polar": false, "nearest_neighbours_Å": {"Li–O": 2.04, "Bi–O": 2.05, "Zn–O": 2.11}, "neighbours": {"Li": "4 O (2 at 2.04 and 2 at 2.09 Å) [LiO₄ tetrahedron, angles 105 to 116°]", "Bi": "6 O (2 at 2.05 and 4 at 2.16 Å) [BiO₆ octahedron, angles 83 to 97°]", "Zn": "6 O (4 at 2.11 and 2 at 2.17 Å) [ZnO₆ octahedron, angles 84 to 96°]", "O1": "1 Bi at 2.05 Å, 1 Li at 2.09 Å and 2 Zn at 2.11 Å", "O2": "1 Li at 2.04 Å, 2 Bi at 2.16 Å and 1 Zn at 2.17 Å"}, "shortest_distances_of_other_pairs_Å": {"Zn–Zn": 3.04, "Bi–Zn": 3.12, "Bi–Bi": 3.24, "Li–Bi": 3.54, "Li–Li": 3.6, "Li–Zn": 3.7}, "lowest_mixture_of_other_formulas": [{"formula": "LiBiO3", "space_group": "Pccn", "share_of_atoms": 0.714, "formation_energy_eV_per_atom": -1.342, "structure_is_from": "the Materials Project"}, {"formula": "ZnO", "space_group": "P6_3mc", "share_of_atoms": 0.286, "formation_energy_eV_per_atom": -1.636, "structure_is_from": "the Materials Project"}], "energy_above_that_mixture_meV_per_atom": 33}, "notes_on_the_results": {"notes": ["Through its 4 O, Li shares corners with 6 Bi and 6 Zn. Through its 6 O, Bi shares edges with 2 Bi and 4 Zn, and corners with 6 Li. Through its 6 O, Zn shares edges with 4 Bi and 2 Zn, and corners with 6 Li.", "No moments survive from a start with parallel spins.", "The band gap is direct, at Γ.", "Spin–orbit coupling changes the gap by at most a third, and on average narrows the direct gaps by under a third of the least one, so the bands are taken not to be inverted by it."]}, "run_times": {"relaxation_and_ground_state": ["The learned potential PET-MAD, first guess at the structure, which DFT may not use (14 atoms): 15 s on 4 vCPUs (Intel Xeon).", "r²SCAN single point, 3 runs (14 atoms): from 11 s (4×4×4 k-mesh) to 17 s (6×6×6 k-mesh) on 4 vCPUs (Intel Xeon), summing to 42 s.", "r²SCAN relaxation (14 atoms, 5×5×5 k-mesh, 7 steps): 9 s on 16 vCPUs (Intel Xeon).", "r²SCAN single point with band energies (14 atoms, 5×5×5 k-mesh, bands at 153 k-points): 5 s on 16 vCPUs (AMD EPYC).", "r²SCAN single point with band energies (14 atoms, 5×5×5 k-mesh, bands at 4 k-points): 11 s on 4 vCPUs (Intel Xeon).", "r²SCAN+SOC single point with band energies, 2 runs (14 atoms, 4×4×4 k-mesh): 5 s (bands at 10 k-points) and 8 s (with a search for the band edges over many further k-points) on 16 vCPUs.", "Together these used 12 vCPU-minutes."]}}